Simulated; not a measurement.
{"series": "Core levels after adsorption of Si2Cl6 on hydroxylated amorphous oxides", "what_changes": "the oxide", "about": "These values are gathered from the members' own records, and the series may have further members that aren't given here. A pair of members is compared in the methods that have both. The methods disagree on it if two put it in opposite orders, each by more than any stated margin, and it's otherwise too close to tell if one is within that margin. Signs are counted likewise. A percentage is null where the mean size is within the margin. Agreement between methods doesn't show that they're right.", "quantities": [{"quantity": "Si 2p3/2 binding energy from the clean face's vacuum level, in eV", "methods_and_checks": ["Plane-wave PAW DFT in VASP 6.6.1, as the difference of total energies with and without a core hole, corrected on a surface for the hole's periodic images. Each functional takes the same structure, which r²SCAN+rVV10 in our DFT code relaxed, mostly from a learned potential's proposal. Each element's binding energies are tied to one measured line, so the functionals' agreement on their size shows little, and it's their changes between members that test them. The runs have a frozen core, and on our test molecules r²SCAN's 2p shifts of Al, Si, P and S were on average 6 to 7% larger than all-electron PySCF's, by up to 0.6 eV, and some metals' were off by as large a share or more. A small shift whose initial- and final-state parts nearly cancel can be off by a larger one. A member with unlike atoms of an element gives the sort that its note names. Unless the quantity names an element, that atom can be of another element from one member to the next, as the one that binds comes first. Outside metals each face has its own zero, its vacuum level, so a change of binding energy between faces includes that of their potentials, and spectra wouldn't show it as it stands. Members can differ in their site and coverage, and their own records have the known errors."], "members": [{"member": "amorphous Al₂O₃ with 7.2 OH per nm²", "note": "2p3/2 of Si in Si2Cl6, bonded to 3 Cl and Si, and to O of the surface; its sort is unchecked against measurements", "r²SCAN": 107.91, "HSE06": 108.03, "PBEsol": 107.69}, {"member": "amorphous SiO₂ with 4.1 OH per nm²", "note": "2p3/2 of Si in Si2Cl6 (which has no bond to the surface), bonded to 3 Cl and Si; its sort is unchecked against measurements", "r²SCAN": 108.63, "HSE06": 108.74, "PBEsol": 108.45}, {"member": "amorphous InGaZnO₄ with 6.9 OH per nm²", "note": "2p3/2 of Si in Si2Cl6, bonded to 3 Cl and Si, and to 2 O of the surface; its sort is unchecked against measurements", "r²SCAN": 107.42, "HSE06": 107.59, "PBEsol": 107.16}, {"member": "amorphous HfO₂ with 6.7 OH per nm²", "note": "2p3/2 of Si in Si2Cl6, bonded to 3 Cl and Si, and to 2 O of the surface; its sort is unchecked against measurements", "r²SCAN": 106.95, "HSE06": 107.12, "PBEsol": 106.75}], "agreement": {"margin": 0.1, "all methods": {"on_each_member's_sign": {"agree": 4, "disagree": 0}, "on_each_pair's_order": {"agree": 6, "disagree": 0}}, "HSE06 against r²SCAN": {"on_each_member's_sign": {"agree": 4, "disagree": 0}, "on_each_pair's_order": {"agree": 6, "disagree": 0}, "mean_difference": 0.143, "mean_absolute_difference_as_percent_of_the_mean_size": 0.1, "mean_absolute_difference_in_changes_between_members_as_percent_of_their_mean_size": 4.2}, "PBEsol against r²SCAN": {"on_each_member's_sign": {"agree": 4, "disagree": 0}, "on_each_pair's_order": {"agree": 6, "disagree": 0}, "mean_difference": -0.215, "mean_absolute_difference_as_percent_of_the_mean_size": 0.2, "mean_absolute_difference_in_changes_between_members_as_percent_of_their_mean_size": 4.7}}}, {"quantity": "shift from free Si2Cl6's Si bonded to 3 Cl and Si, in eV", "methods_and_checks": ["Plane-wave PAW DFT in VASP 6.6.1, as the difference of total energies with and without a core hole, corrected on a surface for the hole's periodic images. Each functional takes the same structure, which r²SCAN+rVV10 in our DFT code relaxed, mostly from a learned potential's proposal. Each element's binding energies are tied to one measured line, so the functionals' agreement on their size shows little, and it's their changes between members that test them. The runs have a frozen core, and on our test molecules r²SCAN's 2p shifts of Al, Si, P and S were on average 6 to 7% larger than all-electron PySCF's, by up to 0.6 eV, and some metals' were off by as large a share or more. A small shift whose initial- and final-state parts nearly cancel can be off by a larger one. A member with unlike atoms of an element gives the sort that its note names. Unless the quantity names an element, that atom can be of another element from one member to the next, as the one that binds comes first. Outside metals each face has its own zero, its vacuum level, so a change of binding energy between faces includes that of their potentials, and spectra wouldn't show it as it stands. Members can differ in their site and coverage, and their own records have the known errors."], "members": [{"member": "amorphous Al₂O₃ with 7.2 OH per nm²", "note": "2p3/2 of Si in Si2Cl6, bonded to 3 Cl and Si, and to O of the surface; counted from free Si2Cl6's Si bonded to 3 Cl and Si; its sort is unchecked against measurements", "r²SCAN": -1.28, "HSE06": -1.26, "PBEsol": -1.36}, {"member": "amorphous SiO₂ with 4.1 OH per nm²", "note": "2p3/2 of Si in Si2Cl6 (which has no bond to the surface), bonded to 3 Cl and Si; counted from free Si2Cl6's Si bonded to 3 Cl and Si; its sort is unchecked against measurements", "r²SCAN": -0.55, "HSE06": -0.56, "PBEsol": -0.6}, {"member": "amorphous InGaZnO₄ with 6.9 OH per nm²", "note": "2p3/2 of Si in Si2Cl6, bonded to 3 Cl and Si, and to 2 O of the surface; counted from free Si2Cl6's Si bonded to 3 Cl and Si; its sort is unchecked against measurements", "r²SCAN": -1.77, "HSE06": -1.71, "PBEsol": -1.89}, {"member": "amorphous HfO₂ with 6.7 OH per nm²", "note": "2p3/2 of Si in Si2Cl6, bonded to 3 Cl and Si, and to 2 O of the surface; counted from free Si2Cl6's Si bonded to 3 Cl and Si; its sort is unchecked against measurements", "r²SCAN": -2.23, "HSE06": -2.18, "PBEsol": -2.3}], "agreement": {"margin": 0.1, "all methods": {"on_each_member's_sign": {"agree": 4, "disagree": 0}, "on_each_pair's_order": {"agree": 6, "disagree": 0}}, "HSE06 against r²SCAN": {"on_each_member's_sign": {"agree": 4, "disagree": 0}, "on_each_pair's_order": {"agree": 6, "disagree": 0}, "mean_difference": 0.03, "mean_absolute_difference_as_percent_of_the_mean_size": 2.4, "mean_absolute_difference_in_changes_between_members_as_percent_of_their_mean_size": 4.3}, "PBEsol against r²SCAN": {"on_each_member's_sign": {"agree": 4, "disagree": 0}, "on_each_pair's_order": {"agree": 6, "disagree": 0}, "mean_difference": -0.08, "mean_absolute_difference_as_percent_of_the_mean_size": 5.5, "mean_absolute_difference_in_changes_between_members_as_percent_of_their_mean_size": 4.0}}}, {"quantity": "Cl 2p3/2 binding energy from the clean face's vacuum level, in eV", "methods_and_checks": ["Plane-wave PAW DFT in VASP 6.6.1, as the difference of total energies with and without a core hole, corrected on a surface for the hole's periodic images. Each functional takes the same structure, which r²SCAN+rVV10 in our DFT code relaxed, mostly from a learned potential's proposal. Each element's binding energies are tied to one measured line, so the functionals' agreement on their size shows little, and it's their changes between members that test them. The runs have a frozen core, and on our test molecules r²SCAN's 2p shifts of Al, Si, P and S were on average 6 to 7% larger than all-electron PySCF's, by up to 0.6 eV, and some metals' were off by as large a share or more. A small shift whose initial- and final-state parts nearly cancel can be off by a larger one. A member with unlike atoms of an element gives the sort that its note names. Unless the quantity names an element, that atom can be of another element from one member to the next, as the one that binds comes first. Outside metals each face has its own zero, its vacuum level, so a change of binding energy between faces includes that of their potentials, and spectra wouldn't show it as it stands. Members can differ in their site and coverage, and their own records have the known errors."], "members": [{"member": "amorphous Al₂O₃ with 7.2 OH per nm²", "note": "2p3/2 of Cl in Si2Cl6, bonded to Si; the mean of 2 at 203.82 and 4 at 204.80 in r²SCAN; its sort is unchecked against measurements", "r²SCAN": 204.48, "HSE06": 204.47, "PBEsol": 204.42}, {"member": "amorphous SiO₂ with 4.1 OH per nm²", "note": "2p3/2 of Cl in Si2Cl6 (which has no bond to the surface), bonded to Si; its sort is unchecked against measurements", "r²SCAN": 205.86, "HSE06": 205.85, "PBEsol": 205.77}, {"member": "amorphous InGaZnO₄ with 6.9 OH per nm²", "note": "2p3/2 of Cl in Si2Cl6, bonded to Si, and to Zn of the surface; its sort is unchecked against measurements", "r²SCAN": 203.71, "HSE06": 203.74, "PBEsol": 203.67}, {"member": "amorphous HfO₂ with 6.7 OH per nm²", "note": "2p3/2 of Cl in Si2Cl6, bonded to Si, and to Hf of the surface; its sort is unchecked against measurements", "r²SCAN": 202.87, "HSE06": 202.88, "PBEsol": 202.87}], "agreement": {"margin": 0.1, "all methods": {"on_each_member's_sign": {"agree": 4, "disagree": 0}, "on_each_pair's_order": {"agree": 6, "disagree": 0}}, "HSE06 against r²SCAN": {"on_each_member's_sign": {"agree": 4, "disagree": 0}, "on_each_pair's_order": {"agree": 6, "disagree": 0}, "mean_difference": 0.005, "mean_absolute_difference_as_percent_of_the_mean_size": 0.0, "mean_absolute_difference_in_changes_between_members_as_percent_of_their_mean_size": 1.4}, "PBEsol against r²SCAN": {"on_each_member's_sign": {"agree": 4, "disagree": 0}, "on_each_pair's_order": {"agree": 6, "disagree": 0}, "mean_difference": -0.0475, "mean_absolute_difference_as_percent_of_the_mean_size": 0.0, "mean_absolute_difference_in_changes_between_members_as_percent_of_their_mean_size": 3.0}}}, {"quantity": "shift from free Si2Cl6's Cl bonded to Si, in eV", "methods_and_checks": ["Plane-wave PAW DFT in VASP 6.6.1, as the difference of total energies with and without a core hole, corrected on a surface for the hole's periodic images. Each functional takes the same structure, which r²SCAN+rVV10 in our DFT code relaxed, mostly from a learned potential's proposal. Each element's binding energies are tied to one measured line, so the functionals' agreement on their size shows little, and it's their changes between members that test them. The runs have a frozen core, and on our test molecules r²SCAN's 2p shifts of Al, Si, P and S were on average 6 to 7% larger than all-electron PySCF's, by up to 0.6 eV, and some metals' were off by as large a share or more. A small shift whose initial- and final-state parts nearly cancel can be off by a larger one. A member with unlike atoms of an element gives the sort that its note names. Unless the quantity names an element, that atom can be of another element from one member to the next, as the one that binds comes first. Outside metals each face has its own zero, its vacuum level, so a change of binding energy between faces includes that of their potentials, and spectra wouldn't show it as it stands. Members can differ in their site and coverage, and their own records have the known errors."], "members": [{"member": "amorphous Al₂O₃ with 7.2 OH per nm²", "note": "2p3/2 of Cl in Si2Cl6, bonded to Si; the mean of 2 at -2.64 and 4 at -1.65 in r²SCAN; counted from free Si2Cl6's Cl bonded to Si; its sort is unchecked against measurements", "r²SCAN": -1.98, "HSE06": -1.99, "PBEsol": -2.0}, {"member": "amorphous SiO₂ with 4.1 OH per nm²", "note": "2p3/2 of Cl in Si2Cl6 (which has no bond to the surface), bonded to Si; counted from free Si2Cl6's Cl bonded to Si; its sort is unchecked against measurements", "r²SCAN": -0.6, "HSE06": -0.61, "PBEsol": -0.65}, {"member": "amorphous InGaZnO₄ with 6.9 OH per nm²", "note": "2p3/2 of Cl in Si2Cl6, bonded to Si, and to Zn of the surface; counted from free Si2Cl6's Cl bonded to Si; its sort is unchecked against measurements", "r²SCAN": -2.75, "HSE06": -2.73, "PBEsol": -2.75}, {"member": "amorphous HfO₂ with 6.7 OH per nm²", "note": "2p3/2 of Cl in Si2Cl6, bonded to Si, and to Hf of the surface; counted from free Si2Cl6's Cl bonded to Si; its sort is unchecked against measurements", "r²SCAN": -3.59, "HSE06": -3.58, "PBEsol": -3.55}], "agreement": {"margin": 0.1, "all methods": {"on_each_member's_sign": {"agree": 4, "disagree": 0}, "on_each_pair's_order": {"agree": 6, "disagree": 0}}, "HSE06 against r²SCAN": {"on_each_member's_sign": {"agree": 4, "disagree": 0}, "on_each_pair's_order": {"agree": 6, "disagree": 0}, "mean_difference": 0.0025, "mean_absolute_difference_as_percent_of_the_mean_size": 0.6, "mean_absolute_difference_in_changes_between_members_as_percent_of_their_mean_size": 1.1}, "PBEsol against r²SCAN": {"on_each_member's_sign": {"agree": 4, "disagree": 0}, "on_each_pair's_order": {"agree": 6, "disagree": 0}, "mean_difference": -0.0075, "mean_absolute_difference_as_percent_of_the_mean_size": 1.2, "mean_absolute_difference_in_changes_between_members_as_percent_of_their_mean_size": 3.0}}}, {"quantity": "shift from the substrate's own line, of a surface atom that the species has changed, in eV", "methods_and_checks": ["Plane-wave PAW DFT in VASP 6.6.1, as the difference of total energies with and without a core hole, corrected on a surface for the hole's periodic images. Each functional takes the same structure, which r²SCAN+rVV10 in our DFT code relaxed, mostly from a learned potential's proposal. Each element's binding energies are tied to one measured line, so the functionals' agreement on their size shows little, and it's their changes between members that test them. The runs have a frozen core, and on our test molecules r²SCAN's 2p shifts of Al, Si, P and S were on average 6 to 7% larger than all-electron PySCF's, by up to 0.6 eV, and some metals' were off by as large a share or more. A small shift whose initial- and final-state parts nearly cancel can be off by a larger one. A member with unlike atoms of an element gives the sort that its note names. Unless the quantity names an element, that atom can be of another element from one member to the next, as the one that binds comes first. Outside metals each face has its own zero, its vacuum level, so a change of binding energy between faces includes that of their potentials, and spectra wouldn't show it as it stands. Members can differ in their site and coverage, and their own records have the known errors."], "members": [{"member": "amorphous Al₂O₃ with 7.2 OH per nm²", "note": "1s of surface O bonded to H and Al, and to Si of the species; its sort is unchecked against measurements", "r²SCAN": 2.72, "HSE06": 2.74, "PBEsol": 2.58}, {"member": "amorphous InGaZnO₄ with 6.9 OH per nm²", "note": "1s of surface O bonded to H and Zn, and to Si of the species; its sort is unchecked against measurements", "r²SCAN": 2.37, "HSE06": 2.39, "PBEsol": 2.21}, {"member": "amorphous HfO₂ with 6.7 OH per nm²", "note": "4f7/2 of surface Hf bonded to 6 O, and to Cl of the species; its sort is unchecked against measurements", "r²SCAN": 0.54, "HSE06": 0.58, "PBEsol": 0.48}], "agreement": {"margin": 0.1, "all methods": {"on_each_member's_sign": {"agree": 3, "disagree": 0}, "on_each_pair's_order": {"agree": 3, "disagree": 0}}, "HSE06 against r²SCAN": {"on_each_member's_sign": {"agree": 3, "disagree": 0}, "on_each_pair's_order": {"agree": 3, "disagree": 0}, "mean_difference": 0.0267, "mean_absolute_difference_as_percent_of_the_mean_size": 1.4, "mean_absolute_difference_in_changes_between_members_as_percent_of_their_mean_size": 0.9}, "PBEsol against r²SCAN": {"on_each_member's_sign": {"agree": 3, "disagree": 0}, "on_each_pair's_order": {"agree": 3, "disagree": 0}, "mean_difference": -0.12, "mean_absolute_difference_as_percent_of_the_mean_size": 6.4, "mean_absolute_difference_in_changes_between_members_as_percent_of_their_mean_size": 4.6}}}]}